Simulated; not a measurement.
{"formula": "WMn4Al3", "space_group": "P4/mmm", "property": "magnetic ground state among collinear orders", "method": {"name": "r²SCAN", "program": "dft", "known_error": "On metals of V to Ni other than oxides and halides in our tests, it told rightly whether a magnet has a net moment or is an antiferromagnet in 82 of 96, made strong magnets' net moments 14% too large on average, and gave moments to 13 of 22 that have no magnetic order. Its competing phases and elements may have used any of our builds. Put on one zero, their energies agreed within 0.13 meV per atom in nine of ten, but about one magnetic run in fifty ended in another state."}, "notes": ["The moments are spins alone, and a site's is that within a sphere whose radius is about 0.4 of its atom's shortest bond.", "A label such as Mn1 counts that element's sites, in the structure's order.", "The values with spin–orbit coupling rest on a further run, with no atom moved and the spins started along c. All the others leave it out.", "Plain r²SCAN's moments in the antiferromagnetic metals that we tested were about right where the measured ones are large, but 1 to 2 μB too high where those are about 2 μB or less. Plain r²SCAN also gives moments, small or large, to many metals that have no magnetic order.", "r²SCAN's large moments on Mn made several metals' volumes over 5% too large in our tests."], "caution": "Some of these results are doubtful; see the notes after them.", "structure": {"cell": {"a": 2.959, "c": 12.08}, "sites": [["W", "1a", 0, 0, 0], ["Mn", "2h", 0.5, 0.5, 0.1194], ["Mn", "2h", 0.5, 0.5, 0.369], ["Al", "1b", 0, 0, 0.5], ["Al", "2g", 0, 0, 0.234]], "relaxed_in": "r²SCAN", "starting_structure": "a calculated one from the Alexandria database"}, "values": {"magnetic_order": "antiferromagnetic", "kind_of_order_is_decided_in_this_method": true, "net_moment_μB_per_formula_unit": 0.0, "site_moments_μB": {"Mn1": [0.04, -0.04], "Mn2": [3.14, -3.14], "Al2": [0.04, -0.04]}, "with_spin_orbit": {"sizes_of_spin_moments_μB": {"Mn": {"from": 0.03, "to": 3.14}}}, "without_it_on_the_same_k_points": {"sizes_of_spin_moments_μB": {"Mn": {"from": 0.03, "to": 3.14}}}, "list_of_orders": [{"order": "the ground state's order (spins opposed in 1/5 of the Mn2–Mn2 pairs at 2.99 Å and all at 8.75 Å)", "energy_meV_per_magnetic_atom": -12.2}, {"order": "spins opposed in 3/5 of the Mn2–Mn2 pairs at 2.99 Å and all at 8.75 Å", "energy_meV_per_magnetic_atom": -11.2}, {"order": "spins opposed in 4/5 of the Mn2–Mn2 pairs at 2.99 Å and none at 8.75 Å", "energy_meV_per_magnetic_atom": -10.2}, {"order": "spins opposed in 1/5 of the Mn2–Mn2 pairs at 2.99 Å and none at 8.75 Å", "energy_meV_per_magnetic_atom": -8.7}, {"order": "parallel spins", "energy_meV_per_magnetic_atom": 0}, {"order": "spins opposed in all of the Mn2–Mn2 pairs at 2.99 Å and none at 8.75 Å", "energy_meV_per_magnetic_atom": 114}]}, "ground_state": {"method": "r²SCAN", "program": "dft", "energy_above_hull_meV_per_atom": 101}, "notes_on_the_results": {"notes": ["By their coarse meshes of k-points, the list's energies can be several meV off.", "Spins are parallel out to 2.96 Å, and opposed in all of the Mn2–Mn2 pairs at 3.16 Å and in none at 4.18 Å. The spins form alternating (001) layers, 3.2 to 8.9 Å apart.", "This is the lowest state found from 30 collinear starts. The list's distances and energies, per magnetic atom, are from rougher runs with fewer k-points, on the structure relaxed from parallel spins. With the two compared states relaxed and with the full k-points, this state lies 19.1 meV per magnetic atom below the state whose large Mn spins are parallel. The list leaves out further states, from −7.4 up. The atoms that count as magnetic here are half of the Mn."]}}